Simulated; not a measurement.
{"formula": "YAuGa3", "space_group": "I-4m2", "property": "Mössbauer parameters", "of": {"nucleus": "197Au"}, "method": {"name": "r²SCAN", "program": "dft", "known_error": "Those of linear gold(I) were 11 to 38% too small, and those of square-planar gold(III) up to 1.9 mm/s off, most of all where the measured one is near zero."}, "notes": ["Spin–orbit coupling is left out, which can move the gradients at and beside Au. In our tests it moved some heavy elements' by next to nothing, and Bi's in Bi₂Se₃ by over half.", "The line was fitted to shifts from −1.47 to +2.45 mm/s, so one outside that range may be further off."], "structure": {"cell": {"a": 4.179, "c": 10.807}, "sites": [["Y", "2a", 0, 0, 0], ["Au", "2c", 0, 0.5, 0.25], ["Ga", "2d", 0, 0.5, 0.75], ["Ga", "4e", 0, 0, 0.3893]], "relaxed_in": "r²SCAN", "starting_structure": "a guess, made by putting other elements into a known structure and scaling its cell"}, "values": {"sites": {"Au": {"isomer_shift_mm_per_s": null, "quadrupole_splitting_mm_per_s": -1.61, "Vzz_1e21_V_per_m2": -15.2, "asymmetry": 0, "Vzz_axis": "along c"}}}, "ground_state": {"method": "r²SCAN", "program": "dft", "energy_above_hull_meV_per_atom": 19, "magnetic_order": "none"}, "notes_on_the_results": {"notes": ["The parameters are for atoms at rest. Velocities are for the γ ray of 77.3 keV. The splitting has the sign of eQVzz, for the ground level's tabulated quadrupole moment Q of +547 mb (Stone, IAEA, INDC(NDS)-0833, 2021).", "At Au the isomer shift comes out as +2.67 mm/s.", "By Löwdin's projections in the DFT code, Au's d orbitals hold 9.56 electrons, and dxy + dx²−y² − (dxz + dyz)/2 − dz² is +0.02, with z along the axis of Vzz. These counts move charge from anions to cations, so they compare only between sites with like neighbours, and to about 0.03 electron. A positive imbalance makes Vzz more positive, but uneven p orbitals, which aren't counted, often outweigh it.", "The isomer shift is against a source in Pt, from the density at the nucleus by a straight line that is fitted to the measured shifts of 12 sites. It misses those by nearly a fifth of their range, so the shift isn't given as a value.", "The remaining notes are on the crystal's structure and ground state.", "The crystal lies 19 meV per atom above another structure of this formula, one built by analogy with a form of SmAuGa₃, in space group I4mm."]}, "run_times": {"this_property": ["r²SCAN single point with electric field gradients (5 atoms, 4,000 k-points): 27 s on 4 vCPUs (Intel Xeon).", "r²SCAN single point with electric field gradients on a coarser k-mesh as a check (5 atoms, 1,944 k-points): 32 s on 4 vCPUs (Intel Xeon).", "r²SCAN single point (5 atoms, 864 k-points): 16 s on 4 vCPUs (Intel Xeon).", "Together these used 5.0 vCPU-minutes."]}}